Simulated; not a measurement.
{"property": "capture of carriers at a defect's level", "host": "β-Ga₂O₃", "formula": "Ga2O3", "space_group": "C2/m", "defect": "a vacancy of Ga", "symbol": "v_Ga", "level": "(-2/-3)", "lies_on": "site 1 of Ga's 2 kinds (4 O at a mean 1.84 Å in the crystal)", "method": "Every value is calculated by DFT, and not measured, in our plane-wave PAW DFT code. Each is under its method's name: the screened hybrid HSE06; DD-r²SCAN, which is r²SCAN with a share of 1/ε∞ = 0.265 of unscreened exact exchange; the middle-range hybrid HISS; or plain r²SCAN, whose gap is too narrow. The cell has 170 sites, on r²SCAN's lattice, with one mean-value k-point and smooth cutoffs centred on 510 eV (HSE06 and HISS) and 540 eV (DD-r²SCAN and r²SCAN). Each charge's start came from a search of many sites, shapes and spins in r²SCAN and HSE06, on an earlier build. HSE06 relaxed those starts. To find two states that a downhill path joins, one charge's structure is then given the other charge and relaxed. Each method relaxed both states at those spins, and followed each along the line through the minima, with closed shells kept unpolarised. Lower electronic states were searched for at both minima's structures, and not at the other points. The points take a looser SCF tolerance than the default, which moved a test's energy by under 0.2 meV. Where the carrier leaves its orbital on the defect, the difference of the two curves is extended as a straight line. Levels have Kumagai and Oba's correction (Phys. Rev. B 89, 195205), and count from that method's own band edges. The ions beyond the cell are added, as a second vibration that a point charge displaces, to the relaxation energies, Huang–Rhys factors, light, barriers and cross-sections. Cross-sections follow Alkauskas, Yan and Van de Walle (Phys. Rev. B 90, 075202), on each method's anharmonic curves. All take HSE06's electron–phonon coupling with the bands within 26 meV of the edge, uncorrected for the cell's charge, and a point charge's Sommerfeld factor at HSE06's harmonic mean mass. That analysis is by our own code. There is no spin–orbit coupling, dispersion term, vibrational entropy or narrowing of the gap by vibrations.", "lab_check": {"result": "This kind missed most of the marks that were set before it was compared with measurements. Only its levels passed. The figures are HSE06's, mostly for Si, Ge and GaN, and no gate oxide or silicon nitride was checked.", "levels": "Passed in HSE06 and DD-r²SCAN, and missed in the other two. 55 of 57 were found, and missed by 0.13 eV on average (10% of the gap), and by up to 0.67. DD-r²SCAN's missed by 0.13, HISS's by 0.18 and r²SCAN's by 0.28. Differences within a host missed by 0.14 eV, which is 90% of their mean size, though those over 0.2 eV had the right sign in 93% of pairs. The only three in oxides (Ga₂O₃ and ZnO) were all about 0.4 eV too shallow (34 to 71% of their depth). HSE06's gaps of GaN and AlN are 8% too narrow, and the other hybrids' 5 to 16% too wide. Oxides' gaps may be further off.", "relaxation_energies": "Missed. 20 were too large by 0.17 eV on average (53% of the measured mean), as an offset and not a factor, and the other hybrids' were larger still. In GaN about 0.07 eV of that comes from how the measured ones are defined. Changes within a host were good to 28%, and those over 0.1 eV had the right sign in 96% of pairs. Ten phonon energies were 37% too low, largely as they leave out the ions beyond the cell.", "light": "Missed. All 16 energies were too low, by 0.45 eV on average (17%; DD-r²SCAN's missed by 12% and HISS's by 11%) and by up to 1.3 in ZnO, though changes over 0.2 eV within a host all had the right sign. Ten widths in GaN were within 11% on average, but their order was unreliable.", "cross_sections": "Missed badly. 30 of 44 got a value. The 16 that release under three times their relaxation energy were off by a median factor of 10, and by up to 10⁵. The other 14 were off by a median factor of about 6,000, and by up to 10¹⁰ or more, nearly all too low, as were all 7 at attractive centres.", "barriers": "Missed. The cross-sections' own had a value for only 11, which missed by 0.02 eV on average, or as much as their size. Of the 16 classical barriers on the curves, 8 were under 0.1 eV, and the rest were 0.12 to 2.3 eV. So a high barrier or a small cross-section here doesn't show that the real capture is slow."}, "known_error": "A random sample, of 69 levels of 25 defects, was repeated in HSE06 in a cell about twice as large, at one k-point. In gaps over 2 eV the levels moved by 0.3% of the gap on average, the relaxation energies by 1.5% of their mean and the barriers by 5% of theirs. In narrower gaps those were 1.3%, 7% and 27%, the last mostly in a few cases. Cross-sections typically moved under twofold, but at worst by over 10⁵ (in Ge). By the later, fuller set of those repeats, about one in nine distances between the minima, and one in seven Huang–Rhys factors, moved by 10% or more. Searching 26 crossings in all coordinates changed their barriers by about 20% of their mean, and lowered 5 by over 0.1 eV. In a small cell, VASP's HSE06 repeated 172 sums of the two relaxation energies to 0.3% of their mean in the wider gaps, and to 0.5% in the narrower. In one more it ended in another electronic state, and was 55% higher. A barrier that rests on an extended curve is rough. Searching 61 defects again, with three times the random moves, found a lower state at 7 of their 183 stable charges (4%).", "definitions": "Q is the mass-weighted distance along the straight line from the higher charge's minimum (x = 0) to the lower's (x = 1). A charge's relaxation energy is its energy at the other's structure above its own minimum. Its phonon energy is from the cell's curvature along Q about that minimum, and its Huang–Rhys factor counts the phonons in its relaxation. A barrier on the curves is the least classical energy at which the two states meet, with the carrier at its band's edge. Tunnelling or a crossing off the line can make a real activation energy far lower, and a repulsive centre's field adds to it. Marcus's is (released − λ)²/4λ, for the mean relaxation energy λ, where the two are within twofold. A capture is inverted if it releases more than the final charge's relaxation energy. Light's energies are vertical ones, between the level and that band's edge. They're given where they lie in the gap and both charges keep the carrier on the defect, and don't show that it glows. A width is at half height, for a Gaussian. It takes one vibration along the line for all those in the cell, and so is narrower than they would give wherever soft and stiff ones both take part. A cross-section is for direct capture by many phonons alone, into one final structure, and is the coefficient over √(3kT/m), with the density-of-states mass. It leaves out capture through excited or hydrogen-like states, other vibrations, Auger capture and light, so a real one can be far larger. The carrier is taken to be in its band, though many oxides trap holes by themselves. A host's atom between the sites, with an empty site beside it, has sometimes just swung aside by about 1 Å, with its bonds whole. A small v is a vacancy.", "notes_with_values_in_HSE06_unless_they_name_another_method": ["In this host HSE06 traps a hole with no defect, about 0.24 eV from its band's edge. So a defect binds one only by as much as its level is deeper than that.", "Some of these results are doubtful; see the notes after them."], "band_gap_eV": {"HSE06": 4.21, "DD-r²SCAN": 5.54, "HISS": 5.39, "r²SCAN": 3.02}, "level_above_valence_band_eV": {"HSE06": 2.33, "DD-r²SCAN": 3.21, "HISS": 3.04, "r²SCAN": 1.47}, "distance_between_the_minima_u½Å": {"HSE06": 2.45, "DD-r²SCAN": 2.47, "HISS": 2.54, "r²SCAN": 2.31}, "longest_move_of_an_atom_Å": {"HSE06": 0.18, "DD-r²SCAN": 0.18, "HISS": 0.19, "r²SCAN": 0.17}, "part_of_each_relaxation_energy_from_ions_beyond_the_cell_eV": 0.3, "states": [{"charge": -2, "net_spin_μB": 1, "structure_in_HSE06": "One Ga lies between the sites, with 6 O at 1.87 to 2.21 Å. One Ga lies between the sites, with 6 O at 1.92 to 2.05 Å. A 4-fold site of Ga is empty, 1.57 Å from the Ga and 4.54 Å from the Ga. A 4-fold site of Ga is empty, 2.06 Å from the Ga and 1.88 Å from the Ga. A 4-fold site of Ga is empty, 4.70 Å from the Ga and 1.73 Å from the Ga. Those two atoms are 3.21 Å apart.", "relaxation_energy_eV": {"HSE06": 1.23, "DD-r²SCAN": 1.34, "HISS": 1.4, "r²SCAN": 0.81}, "phonon_energy_meV": {"HSE06": 36, "DD-r²SCAN": 37, "HISS": 37, "r²SCAN": 34}, "Huang_Rhys_factor": {"HSE06": 30.0, "DD-r²SCAN": 32.0, "HISS": 33.0, "r²SCAN": 19.0}}, {"charge": -3, "net_spin_μB": 0, "structure_in_HSE06": "One Ga lies between the sites, with 6 O at 1.87 to 2.20 Å. One Ga lies between the sites, with 6 O at 1.91 to 2.07 Å. A 4-fold site of Ga is empty, 1.57 Å from the Ga and 4.55 Å from the Ga. A 4-fold site of Ga is empty, 2.05 Å from the Ga and 1.90 Å from the Ga. A 4-fold site of Ga is empty, 4.70 Å from the Ga and 1.71 Å from the Ga. Those two atoms are 3.22 Å apart.", "relaxation_energy_eV": {"HSE06": 1.31, "DD-r²SCAN": 1.38, "HISS": 1.43, "r²SCAN": 1.16}, "phonon_energy_meV": {"HSE06": 40, "DD-r²SCAN": 41, "HISS": 41, "r²SCAN": 39}, "Huang_Rhys_factor": {"HSE06": 29.0, "DD-r²SCAN": 30.0, "HISS": 32.0, "r²SCAN": 26.0}}], "electron_capture": {"reaction": "v_Ga(-2) + e⁻ → v_Ga(-3)", "centre": "repulsive", "energy_released_eV": {"HSE06": 1.88, "DD-r²SCAN": 2.33, "HISS": 2.35, "r²SCAN": 1.55}, "barrier_on_the_curves_eV": {"HSE06": 0.06, "DD-r²SCAN": 0.17, "HISS": 0.15, "r²SCAN": 0.03}, "Marcus's_barrier_eV": {"HSE06": 0.07, "DD-r²SCAN": 0.17, "HISS": 0.15, "r²SCAN": 0.08}, "emitted_light_eV": {"HSE06": 0.57, "DD-r²SCAN": 0.95, "HISS": 0.91, "r²SCAN": 0.38}, "its_width_at_0_K_eV": {"DD-r²SCAN": 0.59, "HISS": 0.6}, "absorbed_light_that_frees_the_carrier_eV": {"HSE06": 3.11, "DD-r²SCAN": 3.67, "HISS": 3.74, "r²SCAN": 2.36}, "direct_multiphonon_cross_section_at_300_K_cm²": {"HSE06": 1.5e-19, "DD-r²SCAN": 1.1e-20, "HISS": 1.7e-20, "r²SCAN": 3.3e-19}, "its_range_among_the_hybrids_in_decades": 1.1, "in_HSE06": {"coupling_eV_per_u½Å": 0.0094, "coupling_taken_at": "v_Ga(-3)", "Sommerfeld_factor_at_300_K": 0.0013, "coefficient_at_300_K_cm³_per_s": 3.4e-12, "cross_section_cm²": {"150 K": 1.3e-20, "450 K": 5.2e-19}, "its_activation_energy_near_300_K_eV": 0.08}}, "hole_capture": {"reaction": "v_Ga(-3) + h⁺ → v_Ga(-2)", "centre": "attractive", "energy_released_eV": {"HSE06": 2.33, "DD-r²SCAN": 3.21, "HISS": 3.04, "r²SCAN": 1.47}, "barrier_rests_on_an_extended_curve_in": "HSE06, DD-r²SCAN, HISS and r²SCAN", "barrier_on_the_curves_eV": {"HSE06": 0.31, "DD-r²SCAN": 0.82, "HISS": 0.58, "r²SCAN": 0.24}, "Marcus's_barrier_eV": {"HSE06": 0.22, "DD-r²SCAN": 0.63, "HISS": 0.47, "r²SCAN": 0.06}, "emitted_light_eV": {"HSE06": 1.1, "DD-r²SCAN": 1.87, "HISS": 1.65, "r²SCAN": 0.66}, "its_width_at_0_K_eV": {"HSE06": 0.54, "DD-r²SCAN": 0.59, "HISS": 0.6, "r²SCAN": 0.41}, "absorbed_light_that_frees_the_carrier_eV": {"HSE06": 3.63, "DD-r²SCAN": 4.59, "HISS": 4.48, "r²SCAN": 2.64}, "doubts_on_the_cross_section": "An attractive centre often captures much faster through its hydrogen-like states. A value over 1.1e-14 cm² passes what s-wave scattering allows at 300 K, so it only shows that the capture is very fast.", "direct_multiphonon_cross_section_at_300_K_cm²": {"HSE06": 9.7e-16, "DD-r²SCAN": 6.2e-20, "HISS": 3.6e-18, "r²SCAN": 1.2e-14}, "its_range_among_the_hybrids_in_decades": 4.2, "in_HSE06": {"coupling_eV_per_u½Å": 0.02, "coupling_taken_at": "v_Ga(-2)", "Sommerfeld_factor_at_300_K": 84.0, "coefficient_at_300_K_cm³_per_s": 5.9e-09, "cross_section_cm²": {"150 K": 6e-16, "450 K": 2.2e-15}, "its_activation_energy_near_300_K_eV": 0.04}}, "agreement_between_methods": {"the_level_lies": {"in the gap's upper half": "HSE06, DD-r²SCAN and HISS", "in the gap's lower half": "r²SCAN"}, "the_lower_barrier_on_the_curves_is": {"the electron's": "HSE06, DD-r²SCAN, HISS and r²SCAN"}, "the_electron's_capture_is": {"inverted": "HSE06, DD-r²SCAN, HISS and r²SCAN"}, "the_hole's_capture_is": {"inverted": "HSE06, DD-r²SCAN, HISS and r²SCAN"}, "range_of_λ_among_the_hybrids_as_percent_of_its_mean": 11}, "atoms_in_HSE06": {"orbital_that_takes_the_carrier": "By Löwdin's projections at x = 0.5 and one k-point, which can make like atoms differ, it has 83% on O9 (mostly p), and 2% on the half of the atoms that is furthest from the defect.", "bonds_and_near_distances_that_change_most_Å_from_-2_to_-3": ["O15–Ga4 2.026 → 2.202", "Ga4–O9 1.977 → 1.817", "O9–Ga5 1.978 → 1.820", "O16–Ga5 2.015 → 2.172", "Ga6–O14 2.089 → 2.003", "O13–Ga3 2.095 → 2.011", "O9–O4 3.095 → 3.168", "O5–O9 3.078 → 3.141", "O5–O4 2.906 → 2.956"], "shortest_distances_between_a_vacancy's_neighbours_Å": ["O–O 2.74 → 2.74 (3.04 in the perfect crystal)", "O–O 2.89 → 2.89 (2.95 in the perfect crystal)", "O–O 2.90 → 2.90 (2.95 in the perfect crystal)", "O–O 2.91 → 2.90 (2.95 in the perfect crystal)", "O–O 2.92 → 2.91 (2.95 in the perfect crystal)", "O–O 2.91 → 2.96 (3.04 in the perfect crystal)"], "columns": "atom | place at x = 0, in Å from the defect's middle | move to x = 1, in Å | moments at x = 0 and 1, in μB | Bader charges likewise", "about_those_places": "The cell is periodic, and some of these atoms lie nearer to each other, or to the defect's middle, by their images in the next cell than by these places."}, "curves_in_HSE06": {"columns": "x | Q in u½Å | the cell's energy in eV above its own minimum, of v_Ga(-2) | of v_Ga(-3). Brackets mark a point that the curve leaves out, as one charge's electrons are changing their state there or before it, and a dash one that wasn't obtained.", "points": ["-1.66 | -4.07 | 2.619 | 6.314", "-1.23 | -3.01 | 1.409 | 4.563", "-0.81 | -1.98 | 0.602 | 3.086", "-0.39 | -0.95 | 0.139 | 1.880", "0.00 | 0.00 | 0.000 | 1.011", "0.25 | 0.61 | 0.058 | 0.583", "0.50 | 1.23 | 0.233 | 0.266", "0.75 | 1.84 | 0.526 | 0.068", "1.00 | 2.45 | 0.931 | 0.000", "1.36 | 3.33 | (1.518) | 0.153", "1.71 | 4.18 | – | 0.618", "2.04 | 5.01 | – | 1.422", "2.38 | 5.84 | – | 2.626"]}, "repeats": {"HSE06_in_80_sites_at_one_k_point": {"level_above_valence_band_eV": 2.52, "distance_u½Å": 2.33, "relaxation_energies_eV": [1.23, 1.33], "barriers_eV": {"electron": 0.02}, "sum_of_that_cell's_own_two_relaxation_energies_at_those_structures_eV": {"HSE06 in our DFT code": 1.805, "HSE06 in VASP 6.6.1, at 600 eV": 1.8, "the RPA on HSE06's orbitals, in our DFT code, for which one k-point is rough, above all in a narrow gap": 1.841}}, "HSE06_in_340_sites_at_one_k_point": {"level_above_valence_band_eV": 2.33, "distance_u½Å": 2.45, "relaxation_energies_eV": [1.23, 1.31], "barriers_eV": {"electron": 0.06}, "cross_sections_at_300_K_cm²": {"electron": 1.9e-19, "hole": 8.9e-16}}}, "host_crystal": {"primitive_cell_Å": ["0.0000 3.0398 0.0000", "-1.3888 0.0000 5.6410", "6.1283 -1.5199 0.0022"], "supercell_matrix": [[-2, -2, -1], [-4, 1, 0], [1, -1, -2]], "nearest_image_Å": 12.6, "means_over_directions_in_r²SCAN": {"optical_permittivity": 3.78, "static_permittivity": 11.0, "mean_longitudinal_optical_phonon_meV": 80}, "masses_of_one_band_and_valley_in_HSE06": {"electron": {"density_of_states": 0.27, "harmonic_mean": 0.27}, "hole": {"density_of_states": 3.7, "harmonic_mean": 3.6}}}, "notes_on_the_results": {"notes_with_values_in_HSE06_unless_they_name_another_method": ["v_Ga(-2) is never the lowest charge (a negative U), by at least 0.02 eV: -1 and -3 are equal at 2.10 eV from the valence band's edge.", "This v_Ga(-3) lies 0.24 eV above the lowest that was found at that charge, and so is metastable. The level between the two charges' lowest states is at 2.08 eV from the valence band's edge.", "In HSE06, DD-r²SCAN and HISS the charge correction of v_Ga(-3) is large or fits poorly, so the level is less sure."]}, "run_times": ["HSE06 relaxation and search for lower electronic states in our DFT code, 4 runs (169 atoms): 20 to 42 s each on one H200.", "HSE06 in our DFT code: both charges' relaxations, the points of both curves, and the searches for lower electronic states, 3 runs (79 to 339 atoms): 87 to 607 s each on one H200.", "HSE06 relaxation of the perfect supercell, and band edges in the primitive cell, in our DFT code, 3 runs (80 to 340 atoms): 13 to 27 s each on one H200.", "HSE06 electron–phonon couplings with the band edges in our DFT code, 2 runs (169 to 339 atoms): 173 to 816 s each on one H200.", "DD-r²SCAN in our DFT code: both charges' relaxations, the points of both curves, and the searches for lower electronic states (169 atoms): 247 s on one H200.", "DD-r²SCAN relaxation of the perfect supercell, and band edges in the primitive cell, in our DFT code (170 atoms): 17 s on one H200.", "HISS in our DFT code: both charges' relaxations, the points of both curves, and the searches for lower electronic states (169 atoms): 304 s on one H200.", "HISS relaxation of the perfect supercell, and band edges in the primitive cell, in our DFT code (170 atoms): 51 s on one H200.", "r²SCAN in our DFT code: both charges' relaxations, the points of both curves, and the searches for lower electronic states (169 atoms): 469 s on 32 vCPUs (AMD EPYC).", "r²SCAN relaxation of the perfect supercell, and band edges in the primitive cell, in our DFT code (170 atoms): 20 s on 32 vCPUs (AMD EPYC).", "two points in the RPA on HSE06's orbitals in our DFT code, in the small cell, 2 runs (79 atoms): 112 to 191 s each on one H200."]}